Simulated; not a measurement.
{"formula": "Ti2Co", "space_group": "Cmcm", "property": "plasma frequency and Fermi velocity", "method": {"name": "r²SCAN", "program": "The DFT code and BoltzTraP2 26.3.1", "known_error": "In our tests on 28 metals, its plasma frequencies missed the measured ones by 13% in the median and were mostly too high, most of all in the magnets Fe and FeSn, at 1.7 and 2.6 times the measured."}, "notes": ["BoltzTraP2 interpolated the bands from 545 irreducible k-points. The sums over the Fermi surface are at 300 K, without spin–orbit coupling. The plasma frequency is Drude's, unscreened. All electrons are taken to have one mean free path λ, which isn't calculated. Correlations that make electrons heavier are left out.", "The remaining notes are on the crystal's structure and ground state.", "r²SCAN puts the magnetic metals Cr, Fe and Co too low in energy beside many of their compounds, so one that has been made can seem unstable, most of all where that element is among its competing phases."], "caution": "The crystal's structure or ground state is in some doubt; see the notes after the results.", "structure": {"cell": {"a": 5.058, "b": 8.301, "c": 8.245}, "sites": [["Ti", "4a", 0, 0, 0], ["Ti", "4c", 0, 0.2143, 0.25], ["Ti", "8f", 0, 0.335, 0.571], ["Co", "8g", 0.2472, 0.4509, 0.25]], "relaxed_in": "r²SCAN", "starting_structure": "a calculated one from the Open Quantum Materials Database"}, "values": {"plasma_frequency_eV": 2.47, "rms_fermi_velocity_1e5_m_per_s": 2.02, "resistivity_times_mean_free_path_1e-16_ohm_m2": 17.2, "lowest_plasma_frequency_eV": 2.25, "highest_plasma_frequency_eV": 2.62, "resistivity_times_mean_free_path_along_best_axis_1e-16_ohm_m2": 15.8, "resistivity_times_mean_free_path_along_worst_axis_1e-16_ohm_m2": 19.6}, "ground_state": {"method": "r²SCAN", "program": "dft", "energy_above_hull_meV_per_atom": 82, "magnetic_order": "none"}, "notes_on_the_results": {"notes": ["The plasma frequency is 2.62 eV along b, 2.51 along a and 2.25 along c, with a root mean square of 2.47. On their own k-mesh, these sums have 0.82 states per eV and atom at the Fermi level.", "The resistivity times λ is 15.8 × 10⁻¹⁶ Ω m² along b, 16.7 along a and 19.6 along c, with a harmonic mean of 17.2.", "The remaining notes are on the crystal's structure and ground state.", "Another structure of this formula, one built by analogy with a form of Ti₂Rh, in space group I4/mmm, lies 68 meV per atom below the crystal.", "Another structure of this formula, one from the Materials Project in space group Fd-3m, lies 17 meV per atom below the crystal."]}, "run_times": {"this_property": ["r²SCAN single point with band energies, 5 runs (12 atoms, 256 k-points): from 12 s (bands at 207 k-points) to 54 s (bands at 320 k-points) on 16 vCPUs (Intel Xeon), summing to 2.1 min.", "BoltzTraP2, band interpolation and Boltzmann transport, 3 runs (12 atoms, 10 bands): from 4 s (93 irreducible k-points) to 6 s (545 irreducible k-points) on 4 vCPUs (Intel Xeon), summing to 14 s.", "Together these used 34 vCPU-minutes."]}}